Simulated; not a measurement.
{"formula": "LaScGe", "space_group": "I4/mmm", "property": "phonon-limited electrical resistivity", "method": {"name": "An attempt at harmonic phonons and their coupling to the electrons by linear response in r²SCAN, without spin–orbit coupling, and then at the Boltzmann equation, whose result our own script scales to the converged plasma energy", "program": "dft", "known_error": "In our tests it gave 0.35 to 1.6 times the measured resistivities of 37 compounds, and typically 0.85 times."}, "notes": ["Spin fluctuations are left out, and if they are strong here they would add to the resistivity.", "The remaining notes are on the crystal's structure and ground state.", "r²SCAN can give a metal moments that are too large, or that the real one lacks, and can choose the wrong order."], "caution": "Some of these results are doubtful; see the notes after them.", "structure": {"cell": {"a": 4.371, "c": 16.376}, "sites": [["La", "4e", 0, 0, 0.1771], ["Sc", "4c", 0, 0.5, 0], ["Ge", "4e", 0, 0, 0.382]], "relaxed_in": "r²SCAN", "starting_structure": "a calculated one from the Materials Project"}, "values": {"resistivity_300K_microohm_cm": null}, "ground_state": {"method": "r²SCAN", "program": "dft", "energy_above_hull_meV_per_atom": 0, "magnetic_order": "ferromagnetic"}, "notes_on_the_results": {"notes": ["No value is given. The ground state has moments, which a run in PBEsol didn't keep, and this calculation is of the crystal without them.", "The run's numbers follow all the same. They may be far off.", "The DFT code relaxed the crystal again in r²SCAN, where its volume is 0.6% smaller. Linear response gave its harmonic phonons and their coupling to the electrons, on a mesh that stands for a supercell 12 Å wide. The electrons' smearing of 0.4 eV, with which the phonons were calculated, can hide a weak charge-density wave. For the sums over the Fermi surface, the phonons and their coupling were interpolated onto a much denser mesh.", "By the Boltzmann equation, phonons give a perfect crystal 133 μΩ cm at 300 K, as the inverse of its mean conductivity. It is 106 in the plane of a and b, and 270 along c.", "Carriers, in r²SCAN: a plasma energy of 2.44 eV, 1.26 states per eV per atom at the Fermi level, and a root mean square speed of 0.22 × 10⁶ m/s. The plasma energy is a root mean square over directions. It is 2.71 in the plane of a and b, and 1.78 along c. The density of states is averaged over much less than 0.1 eV, and a mean over that range differs from it.", "Scattering: λ = 0.69, and λ_tr = 0.72 with each collision counted by how much it turns the current. Half of λ_tr comes from phonons under 10.2 meV. The lifetime, by Drude's formula, is 6.20 fs.", "In μΩ cm, the resistivity is 1207 λ_tr over the square of the plasma energy in eV, times 0.98 for how fully 300 K excites the phonons, and times 0.93 for the rest: the current favours the states that scatter least, and the bands change within kT of the Fermi level. With only the temperature and the phonons' excitation changed, as in Ziman's formula, it rises by 0.349% per K at 300 K, and falls to 26 μΩ cm at 77 K, where that formula errs high. Half of the resistivity at 77 K comes from phonons under 9.6 meV.", "The mean free path, weighted by the current, is 1.64 nm. That is so short that a real crystal's resistivity would begin to saturate, below this value. A square wire 8 nm wide along a, the best of three directions at right angles, would have 122 μΩ cm, if its walls scatter every electron diffusely. Wires in other directions may differ: in our two tests on cubic metals, they gave up to 7% more in NiAl, and about twice as much in ReO₃.", "By Drude's formula, the resistivity is scaled from the plasma energy on the Fermi surface's mesh to the converged one. The mean free path isn't scaled, and its change with the mesh isn't given. With an eighth of the points on the mesh for the Fermi surface, the resistivity comes out 4% lower, and changes by up to 8% along single directions, and the wire's differs by 2%. That is usually mostly the coarser mesh's own error, and no error bar. The full mesh's density of states is within 3% of the converged one. The phonons' own mesh wasn't refined. The phonons were calculated directly at none of the wavevectors that would double the primitive cell, so an instability there could be missed."]}, "run_times": {"this_property": ["r²SCAN single point, 2 runs (6 atoms): 8 s (64 k-points) and 13 s (576 k-points) on 4 vCPUs (AMD EPYC).", "r²SCAN relaxation (6 atoms, 243 k-points, 4 steps): 17 s on 4 vCPUs (AMD EPYC).", "r²SCAN DFPT electron–phonon coupling with its ground state, Boltzmann resistivity and Eliashberg equations (6 atoms, 243 k-points, 9-point q-mesh, 4,608-point fine k- and q-mesh): 62 min on 16 vCPUs (AMD EPYC).", "Together these used 17 vCPU-hours."]}}